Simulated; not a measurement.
{"film": "amorphous In–Ga–Zn oxide (In:Ga:Zn = 2:1:2)", "defect": "an oxygen vacancy", "method": "Plane-wave PAW DFT in VASP 6.6.1, with the potentials In_d, Ga_d_GW, Zn, O and H, at 450 eV, in a periodic amorphous cell of about 72 metal atoms, made self-consistent at the one k-point (¼, ¼, ¼). Each run begins with a rough one in PBEsol, which in a charged cell gives a BRMIX warning, as it starts from neutral atoms. Every run is a single point at a structure that r²SCAN relaxed in our DFT code, in a cell that a learned potential had quenched. A defect's structure is a minimum from a search about one site. It needn't be the lowest there, nor its charge the stable one. The cell has one defect for about 100 O, and a uniform background cancels any charge. Its O are matched to the perfect film's by the least movement, which also names any vacant site, and a distance from the defect is from the nearest of that site and its H. r²SCAN and LAK are meta-GGAs, and HSE06 is a screened hybrid. A quadrupole coupling, as NMR sees it, is C_Q = eQV_zz/h, where V_zz is the largest principal value in size of the electric field gradient at the nucleus, with the atoms at rest and no spin. η is that tensor's asymmetry, from 0 to 1, and near 1 the sign of C_Q means little. Q is 2.85783 for ²H, −25.58 for ¹⁷O, 772 for ¹¹⁵In, 107 for ⁷¹Ga and 122 for ⁶⁷Zn, in mb (Pyykkö, Mol. Phys. 116, 1328, 2018), the last good to 8%. The cores are frozen, so their polarisation is left out. The atoms described are any H, any hydroxyl's O, the nearest metal to any H on metal and, where electrons are trapped, the nearby metal or pair of metals whose spheres gain most s electrons in r²SCAN. Beside an H, those must also match the metals that hold the electrons in our DFT code. If that leaves no O or no metal, the most changed one is added, which is that within 4 Å whose 1s level the defect moves most, up or down. In, Ga and Zn count as bonded to O within 2.65, 2.35 and 2.5 Å, and to H within 2.45, 2.2 and 2.25, and H to O within 1.3.", "film's_making": "The film is modelled by 7 cubic, periodic and stoichiometric cells of 161 atoms, with no surface and no hydrogen of their own. A learned potential cooled each from a melt, at 10 K/ps from 1,900 to 700 K, at no pressure. 1 more of this film's cells was dropped for beginning to crystallise. r²SCAN relaxed the cells to zero pressure, though a cube keeps a shear stress of about 1 GPa, and aged them: it put a vacancy (neutral, and +2) or a proton at each O, or a hydride beside each metal atom, relaxed, undid that and relaxed again, and kept any form that was over 0.04 eV lower with no O–O or metal–metal bond. A wider search can still find lower ones. A sputtered or ALD film isn't made so, and its structure may differ.", "known_errors": "Against PySCF's r²SCAN with all electrons in 11 small molecules, the gradients at In, Ga and Zn were on average 10 to 12% too small with the usual potentials, and 2 to 4% with semicore ones, which free the next s and p shells. With either they were about 4% too small at O, and 3% too large at H. In four cells of amorphous InGaZnO₄, semicore potentials raised In's by 10%, Ga's by 9% and Zn's by 4%. No value here is corrected for that. In five defects' cells with the usual potentials, a cutoff of 600 eV or four k-points moved an element's in r²SCAN by under 1% on average. No larger cell was tried, and no second code has repeated a film.", "lab_check": "Against seven measured couplings of Zn, Ga and O in crystalline oxides and hydroxides, r²SCAN's median miss was 20%, which misses our bar of 15%, LAK's 20% and HSE06's 18%. r²SCAN's were 20 to 26% too small at three Ga, 43% at the one Zn, and up to 17% too large at three O. With semicore potentials, which we tried afterwards, its median miss was 18%. We found none at In or H, or in a film.", "series": "Quadrupole couplings: oxygen vacancies in amorphous In–Ga–Zn oxide (In:Ga:Zn = 2:1:2)", "cell": {"name": "cell 7, site 71", "atoms_with_no_defect": "In28 Ga14 Zn28 O91", "side_Å": 12.69, "film's_density_g/cm³": 6.03}, "charge": "0", "metals_about_the_vacant_site_in_the_perfect_film": "In2Ga", "atoms_within_4_Å_of_the_defect_or_described_below,_by_their_numbers_in_this_cell,_xyz_in_Å": "the vacant site: 0.00 0.00 0.00; In 26: -0.11 1.45 0.11; In 6: 1.19 -0.90 1.28; Ga 37: -1.87 -1.02 0.14; O 86: -1.80 0.13 -1.31; O 96: -0.67 -2.14 1.09; O 152: 1.70 -2.35 -0.57; O 132: 1.32 2.41 -1.24; O 87: -2.54 -0.18 1.70; Ga 38: 1.17 -1.81 -2.36; O 109: -1.98 2.51 0.27; O 143: 0.43 -0.18 -3.25; O 103: 0.87 2.77 1.55; O 149: 0.46 -0.41 3.34; Zn 50: -1.39 -0.91 -2.97; O 76: 3.27 -0.57 1.15; Zn 49: 2.42 1.20 -2.36; O 134: -0.53 -2.56 -2.45; O 80: 2.80 -0.67 -2.17; In 25: -1.49 -1.40 3.11; O 110: -2.94 -2.33 -0.61; Zn 67: -2.56 2.00 2.06; In 19: -3.11 1.88 -1.37", "about_this_form": ["In r²SCAN this form's highest filled level lies 0.3 to 0.7 eV under the conduction edge. "], "nuclei": [{"nucleus": "¹⁷O of atom 86", "is": "the most changed O within 4 Å", "neighbours_(and_how_many_O_each_metal_has)": "Ga at 1.86 Å (4 O), Zn at 2.00 Å (4 O), In at 2.19 Å (5 O), In at 2.57 Å (4 O)", "from_the_defect_Å": 2.23, "in_the_perfect_film": "Ga at 1.93 Å (5 O), Zn at 2.00 Å (4 O), In at 2.10 Å (5 O)", "moved_from_there_Å": 0.66, "in_the_perfect_film_in_r²SCAN": {"C_Q_MHz": 3.11, "η": 0.29}, "C_Q_MHz": {"r²SCAN": 3.39, "LAK": 3.22, "HSE06": 3.57}, "η": {"r²SCAN": 0.88, "LAK": 0.91, "HSE06": 0.86}}, {"nucleus": "¹¹⁵In of atom 26", "is": "a metal with a share of the trapped electrons", "neighbours": "O at 2.15, 2.19, 2.20 and 2.57 Å; nearest metal In at 2.93 Å", "from_the_defect_Å": 1.46, "in_the_perfect_film": "O at 2.04, 2.05, 2.10 and 2.15 Å; nearest metal Ga at 2.92 Å", "moved_from_there_Å": 0.68, "s_electrons_gained_in_r²SCAN": 0.13, "in_the_perfect_film_in_r²SCAN": {"C_Q_MHz": 260, "η": 0.76}, "C_Q_MHz": {"r²SCAN": -236, "LAK": -254, "HSE06": -256}, "η": {"r²SCAN": 0.95, "LAK": 0.85, "HSE06": 0.91}}, {"nucleus": "¹¹⁵In of atom 6", "is": "a metal with a share of the trapped electrons", "neighbours": "O at 2.11, 2.23, 2.24, 2.25 and 2.41 Å; nearest metal In at 2.93 Å", "from_the_defect_Å": 1.97, "in_the_perfect_film": "O at 2.06, 2.11, 2.19, 2.19, 2.21 and 2.44 Å; nearest metal Zn at 3.01 Å", "moved_from_there_Å": 0.18, "s_electrons_gained_in_r²SCAN": 0.06, "in_the_perfect_film_in_r²SCAN": {"C_Q_MHz": 237, "η": 0.55}, "C_Q_MHz": {"r²SCAN": 204, "LAK": 211, "HSE06": 215}, "η": {"r²SCAN": 0.46, "LAK": 0.49, "HSE06": 0.48}}], "other_atoms_within_4_Å": {"columns": "the atom (and its neighbours), its distance from the defect in Å, C_Q in MHz in the perfect film in r²SCAN, the same here in r²SCAN, LAK and HSE06, and η here in r²SCAN", "rows": ["Ga 37 (4 O, was 5 O) 2.14 16.7 19.0 18.9 19.6 0.55", "O 96 (In3Ga) 2.49 -2.86 -2.61 -2.54 -2.70 0.49", "O 152 (In3Ga) 2.96 3.76 2.58 2.43 2.73 0.18", "O 132 (InGaZn2) 3.02 2.38 1.65 1.54 1.77 0.62", "O 87 (InGaZn2) 3.06 3.25 2.92 2.78 3.05 0.83", "Ga 38 (5 O, was 4 O) 3.20 33.0 17.1 17.2 17.6 0.88", "O 109 (In2Zn) 3.21 3.44 3.88 3.64 4.06 0.33", "O 143 (InGaZn, was InZn2) 3.28 -2.95 3.58 3.37 3.74 0.87", "O 103 (In3Ga) 3.29 2.19 3.22 3.00 3.37 0.50", "O 149 (In3Zn) 3.39 -1.87 -1.87 -1.73 -2.04 0.07", "Zn 50 (4 O) 3.40 -7.0 9.2 9.4 9.5 0.73", "O 76 (In3) 3.52 4.73 4.36 3.95 4.62 0.24", "Zn 49 (4 O) 3.58 -20.5 -21.4 -21.8 -22.2 0.35", "O 134 (InGaZn) 3.58 4.18 -3.60 -3.31 -3.84 0.52", "O 80 (InGaZn2) 3.61 2.22 -2.05 -1.95 -2.14 0.94", "In 25 (6 O) 3.72 147 -136 -134 -143 0.88", "O 110 (In3Ga) 3.80 1.03 1.44 1.37 1.47 0.23", "Zn 67 (4 O) 3.85 19.4 27.3 28.0 28.1 0.48", "In 19 (5 O) 3.89 160 -196 -193 -208 0.76"]}, "run_times": ["r²SCAN ground state, with core levels and field gradients, in VASP, 2 runs (160 to 161 atoms): 431 to 686 s each on 16 vCPUs (AMD EPYC).", "LAK ground state, with core levels and field gradients, in VASP (160 atoms): 748 s on 16 vCPUs (Intel Xeon).", "HSE06 ground state, with core levels and field gradients, in VASP (160 atoms): 2,454 s on 16 vCPUs (AMD EPYC)."]}